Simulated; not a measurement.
{"formula": "Cs2CrRhS4", "space_group": "C2/c", "property": "Bader charges", "method": {"name": "r²SCAN+rVV10, with Bader's analysis of the density", "program": "our DFT code", "known_error": "In our tests on over 100 crystals, our DFT code's and VASP's mean charges of an element differed by 0.01 e in the median, and by about 0.3 e at most, in perchlorates, where our DFT code's match a calculation with all the electrons."}, "notes": ["Sites are numbered by element in the order of the structure's list, and are given only where an element's atoms differ by 0.05 e or more.", "A Bader charge is not an oxidation state: in a salt it's usually smaller, and in an alloy it also counts how the atoms share the space.", "Our own script averages the atoms' charges, and gives any maximum of the density on a bond between two like atoms of a non-metal or metalloid to those atoms.", "The remaining notes are on the crystal's structure and ground state.", "r²SCAN+rVV10 can choose the wrong magnetic order, or give one to a crystal that really has none."], "caution": "The crystal's structure or ground state is in some doubt; see the notes after the results.", "values": {"mean_charges_e": {"Cs": 0.81, "Cr": 1.24, "Rh": 0.27, "S": -0.79}, "charges_of_unlike_sites_e": {"S1": -0.81, "S2": -0.76}, "mean_basin_volumes_Å3": {"Cs": 36.0, "Cr": 10.0, "Rh": 19.0, "S": 29.9}}, "structure": {"cell": {"a": 13.443, "b": 5.427, "c": 13.664, "beta": 117.81}, "sites": [["Cs", "8f", 0.1614, 0.2315, 0.0791], ["Cr", "4e", 0, 0.4953, 0.25], ["Rh", "4e", 0, 0.9995, 0.25], ["S", "8f", 0.0813, 0.2737, 0.6802], ["S", "8f", 0.1227, 0.2733, 0.3776]], "relaxed_in": "r²SCAN+rVV10", "starting_structure": "a calculated one from the Alexandria database"}, "ground_state": {"method": "r²SCAN+rVV10", "program": "our DFT code", "energy_above_hull_meV_per_atom": 105, "magnetic_order": "antiferromagnetic"}, "notes_on_the_results": {"notes": ["The remaining notes are on the crystal's structure and ground state.", "The crystal's relaxation began in space group Fddd with 16 atoms in the primitive cell, and didn't keep that symmetry.", "Calculated moments can open a gap as narrow as this crystal's in one that is really a metal, as r²SCAN's do in TaSe₂, though a real gap may also be wider."]}, "run_times": {"this_property": ["Our DFT code, r²SCAN+rVV10 single point with Bader charges (32 atoms, 120 k-points, spin-polarised): 5.6 min on 16 vCPUs (Intel Xeon)."]}}